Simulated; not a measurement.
{"title": "The residual resistivity of Mo3Si (A15) with vacancies on sites of Mo, 12.0 for each 100 of all its sites, which is 16% of its Mo sites", "composition, at.%": {"Si": 28.4, "Mo": 71.6}, "the perfect crystal": "Mo3Si (A15), Pm-3n (223)", "series": ["The residual resistivity of Mo3Si (A15) with vacancies on sites of Mo", "The residual resistivity of Mo3Si (A15) with defects, about 12 for each 100 of all the crystal's sites", "The residual resistivity of silicides with vacancies on sites of the other element, about 12 for each 100 of all the crystal's sites"], "method": "The Kubo–Greenwood formula, summed by our own script on the levels and velocities of plane-wave PAW DFT in VASP 6.6.1, in r²SCAN, PBEsol and LDA, all on structures that PBEsol relaxed at 400 eV on 2×2×2 k-points. Each method has one self-consistent run on each cell, on 8 other inequivalent k-points, at 400 eV, with a Gaussian smearing of 0.1 eV and the PBE PAW datasets Si and Mo. The runs have no spin, and no moments were tried. A periodic cell conducts perfectly by itself, so each one's conductivity, as a mean over directions, was summed with an added scattering rate η of 0.1 to 0.5 eV (a Lorentzian's half width), and fitted to 1/(ρ + aη) + cη. The result is the cells' mean ρ, and the extrapolation is our own. The atoms are at rest, so it leaves out phonons, as well as grain boundaries, surfaces, spin–orbit coupling and localisation beyond the cell.", "structures found by": "Three supercells of different shapes each had 48 Si and 144 Mo sites. In each, 23 random Mo atoms were taken out. Each cell was shaken and relaxed on the learned potential PET-MAD, and PBEsol then relaxed its atoms and its cell. The disorder is frozen in, and wasn't annealed. We didn't calculate whether the crystal would hold so much, or would hold it in this form, so a real film may instead have other defects, clusters or a second phase.", "our tests": "We compared about 680 of our results with about 3 defects for each 100 sites, in PBEsol, with the dilute limit by another method and program, which they needn't match exactly. In hosts with ample carriers, about 530 defects with no spin gave a median of 0.99 times that limit, with four fifths between 0.78 and 1.22 times, and all between 0.3 and 2.5. Another 70 weak scatterers, whose limit is under 5 µΩ·cm, gave 0.8 to 2.3 times, and 34 that were run with spin 0.2 to 1.9. In semimetals and other hosts with few carriers, 46 gave 0.1 to 3.3 times. That leaves out the cases that we call unresolved and ten whose guests lay in another place, and no larger amount was compared. The functionals share these errors, so their spread is no bound on them.", "lab check": "This method narrowly passed its lab check on crystals. r²SCAN (or PBEsol, for three with moments) was off by a factor of 1.32 on average, where our limit for passing is 1.35, against the measured residual resistivities of 21 crystals with 2 to 26% of vacancies or solutes. It gave 0.6 to 1.3 times the measured value, but 3.5 times for one nitride whose perfect crystal is unstable. It put in the right order all ten pairs that differ only in amount, and whose measured values differ by over 20%. None had interstitials or exchanged atoms, and none was of NiAl, TiN, Ru, Mo, Rh or Ir.", "results": {"r²SCAN": {"the residual resistivity, in µΩ·cm": 135, "the same from each cell alone, µΩ·cm": [143, 141, 120], "the same from η of 0.2 to 0.6 eV, µΩ·cm": 136, "the same for the perfect crystal, which should give zero, µΩ·cm": 2.9, "states at the Fermi level, per eV and atom": 0.58, "the perfect crystal's states there": 0.41}, "PBEsol": {"the residual resistivity, in µΩ·cm": 132, "the same from each cell alone, µΩ·cm": [139, 138, 118], "the same from η of 0.2 to 0.6 eV, µΩ·cm": 132, "the same for the perfect crystal, which should give zero, µΩ·cm": 3.2, "states at the Fermi level, per eV and atom": 0.62, "the perfect crystal's states there": 0.43}, "LDA": {"the residual resistivity, in µΩ·cm": 131, "the same from each cell alone, µΩ·cm": [138, 137, 117], "the same from η of 0.2 to 0.6 eV, µΩ·cm": 132, "the same for the perfect crystal, which should give zero, µΩ·cm": 3.2, "states at the Fermi level, per eV and atom": 0.62, "the perfect crystal's states there": 0.43}}, "the methods' range, as % of their mean": 3, "the resistivity over the number of defects for each 100 of all the sites, µΩ·cm": {"r²SCAN": 11, "PBEsol": 11, "LDA": 11}, "each element's rough share of the states at the Fermi level within the atoms' spheres, in r²SCAN, %": {"Si": 3, "Mo": 97}, "the relaxed cells, in PBEsol": {"density, g/cm³": 8.28, "the perfect crystal's density, g/cm³": 9.2, "swelling over the perfect crystal with as many sites, % by volume (unsure by 0.5 points or more)": -5.1, "the largest principal strain of any cell against the perfect crystal, at equal volumes, % (unsure by up to 2 points)": 1.3, "rms move of the atoms from their sites, Å": 0.12, "shortest and typical distance from an atom of the first element to the nearest of the second, Å": {"Si–Si": [3.89, 4.01], "Si–Mo": [2.5, 2.58], "Mo–Mo": [2.32, 2.43]}}, "the first cell": {"vectors, Å": [[-0.008, -9.622, -9.419], [-0.009, -9.586, 9.382], [-14.358, -0.013, 0.001]], "atoms, Å": [["Si", -7.18, -12.09, 2.36], ["Si", -9.52, -14.44, -0.01], ["Si", -7.21, -7.21, -2.35], ["Si", -9.58, -9.63, -4.74], ["Si", -7.2, -7.19, 2.3], ["Si", -9.59, -9.62, -0.08], ["Si", -7.13, -16.85, -2.31], ["Si", -9.61, -9.61, 4.71], ["Si", -7.27, -2.39, -2.3], ["Si", -9.56, -4.83, -4.71], ["Si", -7.21, -2.34, 2.23], ["Si", -9.56, -4.81, -0.06], ["Si", -7.23, -12.07, -2.33], ["Si", -9.59, -14.43, -4.71], ["Si", -7.08, -7.17, -6.95], ["Si", -9.62, -0.04, 0.03], ["Si", -2.48, -12.09, 2.37], ["Si", -4.75, -14.47, 0.05], ["Si", -2.41, -7.16, -2.48], ["Si", -4.74, -9.71, -4.78], ["Si", -2.43, -7.21, 2.35], ["Si", -4.75, -9.58, -0.05], ["Si", -2.33, -16.79, -2.34], ["Si", -4.85, -9.58, 4.88], ["Si", -2.32, -2.38, -2.32], ["Si", -4.81, -4.73, -4.34], ["Si", -2.42, -2.5, 2.32], ["Si", -4.81, -4.8, -0.15], ["Si", -2.42, -11.96, -2.46], ["Si", -4.77, -4.78, 4.68], ["Si", -2.29, -7.32, -7.07], ["Si", -4.74, -9.59, 9.32], ["Si", -12.02, -12.1, 2.3], ["Si", -0.05, -14.38, -0.05], ["Si", -12.02, -7.16, -2.35], ["Si", -0.06, -9.5, -4.76], ["Si", -12.01, -7.22, 2.27], ["Si", -0.03, -9.54, -0.02], ["Si", -12.01, -16.79, -2.31], ["Si", -0.08, -9.57, 4.78], ["Si", -11.99, -2.42, -2.3], ["Si", -14.36, -14.43, 4.63], ["Si", -11.98, -12.0, -7.06], ["Si", -14.25, -4.78, -0.1], ["Si", -11.96, -12.06, -2.33], ["Si", -0.07, -4.78, 4.65], ["Si", -11.93, -7.22, -7.04], ["Si", -0.08, -9.61, -9.39], ["Mo", -9.57, -12.05, 0.95], ["Mo", -9.6, -12.02, 3.4], ["Mo", -7.16, -10.85, 0.0], ["Mo", -7.1, -13.34, 0.03], ["Mo", -5.72, -14.43, 2.46], ["Mo", -8.36, -14.45, 2.34], ["Mo", -9.59, -7.22, -3.48], ["Mo", -7.13, -6.02, -4.64], ["Mo", -7.2, -8.44, -4.69], ["Mo", -5.98, -9.63, -2.41], ["Mo", -8.39, -9.67, -2.39], ["Mo", -9.57, -7.2, 0.97], ["Mo", -9.6, -7.22, 3.42], ["Mo", -7.19, -5.97, -0.08], ["Mo", -7.15, -8.42, -0.04], ["Mo", -5.99, -9.61, 2.36], ["Mo", -8.38, -9.63, 2.29], ["Mo", -9.58, -7.2, 5.97], ["Mo", -9.53, -16.83, -1.04], ["Mo", -7.18, -6.0, 4.69], ["Mo", -7.21, -8.4, 4.72], ["Mo", -8.28, -9.58, 7.11], ["Mo", -9.62, -11.98, 5.94], ["Mo", -9.62, -2.39, -0.99], ["Mo", -7.24, -10.79, 4.72], ["Mo", -7.19, -13.2, 4.77], ["Mo", -8.3, -4.81, -2.35], ["Mo", -9.58, -12.03, -6.0], ["Mo", -7.16, -0.95, -0.08], ["Mo", -7.16, -3.5, -0.03], ["Mo", -5.98, -4.8, 2.29], ["Mo", -8.38, -4.76, 2.3], ["Mo", -9.59, -12.06, -3.5], ["Mo", -7.18, -10.83, -4.77], ["Mo", -7.18, -13.23, -4.75], ["Mo", -5.77, -14.43, -2.35], ["Mo", -8.26, -14.46, -2.34], ["Mo", -9.55, -7.2, -5.96], ["Mo", -7.13, -15.83, 0.06], ["Mo", -5.95, -9.56, -7.14], ["Mo", -8.38, -9.56, -7.11], ["Mo", -4.78, -12.03, 1.21], ["Mo", -4.82, -11.96, 3.7], ["Mo", -2.4, -10.69, -0.03], ["Mo", -2.41, -13.17, -0.05], ["Mo", -1.28, -14.42, 2.35], ["Mo", -4.71, -7.31, -3.9], ["Mo", -4.78, -7.18, -1.4], ["Mo", -2.46, -6.11, -4.79], ["Mo", -1.23, -9.57, -2.43], ["Mo", -3.59, -9.59, -2.42], ["Mo", -4.77, -7.18, 1.07], ["Mo", -4.81, -7.2, 3.49], ["Mo", -2.38, -8.16, -0.08], ["Mo", -1.23, -9.61, 2.35], ["Mo", -3.62, -9.6, 2.38], ["Mo", -4.76, -7.19, 5.93], ["Mo", -4.73, -16.82, -1.06], ["Mo", -2.41, -5.85, 4.72], ["Mo", -2.42, -8.32, 4.73], ["Mo", -3.43, -9.51, 7.06], ["Mo", -4.81, -11.88, 6.16], ["Mo", -2.43, -10.78, 4.75], ["Mo", -2.44, -13.29, 4.75], ["Mo", -1.14, -4.8, -2.4], ["Mo", -4.77, -2.43, 0.89], ["Mo", -4.84, -12.05, -6.06], ["Mo", -2.42, -1.35, -0.04], ["Mo", -2.36, -3.93, -0.14], ["Mo", -1.2, -4.93, 2.2], ["Mo", -3.6, -4.81, 2.31], ["Mo", -4.82, -12.04, -3.59], ["Mo", -4.78, -12.04, -1.2], ["Mo", -1.41, -14.36, -2.45], ["Mo", -4.69, -16.78, 1.49], ["Mo", -2.38, -15.56, 0.04], ["Mo", -2.37, -18.02, -0.03], ["Mo", -1.22, -9.73, -7.06], ["Mo", -3.56, -9.7, -7.13], ["Mo", -0.07, -12.04, 1.14], ["Mo", -0.08, -12.01, 3.5], ["Mo", -12.02, -10.94, -0.02], ["Mo", -12.0, -13.43, -0.02], ["Mo", -10.92, -14.44, 2.27], ["Mo", -0.02, -7.18, -3.6], ["Mo", -0.1, -7.15, -1.07], ["Mo", -11.97, -5.99, -4.72], ["Mo", -11.97, -8.41, -4.72], ["Mo", -10.78, -9.63, -2.39], ["Mo", -13.19, -9.59, -2.39], ["Mo", -0.02, -7.22, 3.33], ["Mo", -11.95, -6.01, -0.04], ["Mo", -12.0, -8.44, -0.04], ["Mo", -10.8, -9.64, 2.29], ["Mo", -13.21, -9.63, 2.35], ["Mo", -0.01, -7.16, 5.86], ["Mo", -14.37, -16.79, -1.01], ["Mo", -11.98, -6.01, 4.69], ["Mo", -11.99, -8.4, 4.69], ["Mo", -10.82, -9.57, 7.07], ["Mo", -13.34, -9.57, 7.09], ["Mo", -14.36, -12.07, 5.9], ["Mo", -14.35, -2.41, -1.06], ["Mo", -12.01, -10.81, 4.69], ["Mo", -11.96, -13.23, 4.68], ["Mo", -10.84, -4.82, -2.34], ["Mo", -0.02, -2.43, 1.41], ["Mo", -12.02, -1.09, 0.03], ["Mo", -11.92, -3.57, 0.05], ["Mo", -10.76, -4.8, 2.33], ["Mo", -13.19, -4.81, 2.35], ["Mo", -14.34, -11.98, -3.73], ["Mo", -0.06, -11.98, -1.32], ["Mo", -11.99, -10.82, -4.72], ["Mo", -12.0, -13.23, -4.73], ["Mo", -10.78, -14.41, -2.33], ["Mo", -13.27, -14.42, -2.41], ["Mo", -14.34, -7.14, -6.13], ["Mo", -12.04, -17.81, 0.01], ["Mo", -10.76, -9.59, -7.06], ["Mo", -13.19, -9.61, -7.05]]}, "run_times": ["relaxations with the learned potential PET-MAD, and not DFT, 4 runs (169 to 192 atoms): 25 to 36 s each on 4 vCPUs (Intel Xeon).", "PBEsol relaxation, in VASP, 4 runs (169 to 192 atoms): 660 to 2,859 s each on 32 vCPUs (AMD EPYC, Intel Xeon).", "r²SCAN single point with optical matrix elements, in VASP, 6 runs (169 to 192 atoms): 1,639 to 2,677 s each on 32 vCPUs (AMD EPYC, Intel Xeon).", "PBEsol single point with optical matrix elements, in VASP, 6 runs (169 to 192 atoms): 1,193 to 2,150 s each on 32 vCPUs (AMD EPYC, Intel Xeon).", "LDA single point with optical matrix elements, in VASP, 6 runs (169 to 192 atoms): 816 to 1,841 s each on 32 vCPUs (AMD EPYC, Intel Xeon)."]}